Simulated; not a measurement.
{"property": "formation energy and charge levels of a defect in a 2D semiconductor or insulator", "host": "monolayer SnSe₂ (1T)", "formula": "SnSe2", "defect": "Ni on a site of Se", "symbol": "Ni_Se", "series": ["Atoms on a site of Se, in monolayer SnSe₂, with what is put in changing", "Monolayers with Ni on the site of an anion, with the host changing"], "method": "Plane-wave PAW DFT in our DFT code, on a free-standing monolayer that repeats only in its plane, with no symmetry and no vibrations. r²SCAN+rVV10 made 84 rough relaxations in a cell of 36 sites at one k-point, from different sites, remade bonds, random moves and net spins, and from the lowest neutral shapes among 120 relaxations in a learned potential. The search had no starts from the learned potential PET-MAD. In 3,051 other cases its starts gave a neutral form over 0.1 eV (4% of a typical gap) below the other first starts' in 1.0%, and such a form of another defect in 2.4%. That test covered only neutral states. r²SCAN+rVV10 relaxed the lowest few at each charge in the main cell of 108 sites at Γ, and HSE06, which has no dispersion here, relaxed the lowest few of those, and each charge's shape at the next. r²SCAN+rVV10 also tried HSE06's lowest. rev-vdW-DF2 relaxed only r²SCAN+rVV10's lowest, or failing that HSE06's. Each of these three functionals has its own lattice, which is held. Forces were brought under 0.025 eV/Å. The charges from −2 to +2 were tried. The screened hybrid is a single point on HSE06's structure. It is r²SCAN with a share of exact exchange that follows the sheet's calculated screening, from 10% at short range to 100% at long range. Spin–orbit coupling is only in the values that name it, which are single points with any moment along the normal. Each listed charge's lowest state in the main cell was tested by our DFT code's search for lower electronic states. A charged cell is corrected to a lone defect by our own form of the dielectric-slab correction (after Komsa and others, Phys. Rev. X 4, 031044), with r²SCAN+rVV10's static polarisabilities and the far atoms' potentials.", "lab_check_and_known_error": "This kind missed its lab check for levels, sites and ionisation energies, and passed it for the type of doping. The levels were measured by tunnelling in Mo and W dichalcogenides on substrates, while these sheets are free, and are themselves uncertain by 0.1 to 0.35 eV. With spin–orbit shifts added, HSE06's one-electron levels missed 21 measured depths by 0.30 eV on average (14% of the gap, against a mark of 10%), mostly by being shallower, and ordered 87% of clearly different pairs rightly. Its charge transition levels missed 12 by 0.29 eV (15%), the screened hybrid's by 0.27 (14%), and both ordered only 55% rightly. HSE06 had the measured type of doping in 24 of 26 cases, and the site, shape or spin in 10 of 14, some of them measured on thicker crystals, and two hosts' ionisation energies missed by 3% on average. Before doubtful measurements were set aside those were 25 of 29, 10 of 15 and, for three hosts, 6%. No formation energy was checked against a measurement. In r²SCAN+rVV10, and mostly in Mo and W dichalcogenides, a cell about twice as large moved formation energies and levels by 0.02 eV on average (under 1% of the mean energy or gap), though a shallow carrier's can move by 0.2. In that functional VASP repeated 49 formation energies to 0.02 eV on average (0.7% of their mean size), and 99 levels to under 0.01 eV (0.3% of the gap). In 59 cases from across this kind, a search with three times the starts found an HSE06 state that was over 0.1 eV lower (4% of a typical gap) at 10 of 195 charges, by up to 0.85 eV, though at none in a Mo or W dichalcogenide.", "definitions": "A defect counts as named while its guests stay near their sites and no other atom leaves its own by most of a bond. Other defects of the same atoms, such as swaps, weren't searched in full. Charge transition levels are thermodynamic, between the lowest shapes and spins found at each charge, and include the weakly screened energy of charging a sheet in vacuum. Of the band gaps, only the screened hybrid's and G₀W₀'s have that energy too, so a level just beyond another method's edge (a negative depth) can be inside a free sheet's gap. The screened hybrid's depths can be a few tenths of an eV too large, as its gap is mostly wider than G₀W₀'s and lacks spin–orbit coupling. A substrate or a dielectric would narrow the gap, and make donors and acceptors shallower. A carrier spreads over the cell if its mean weight on the outer half of the atoms is over 60% of that on all. A charge that is only such a carrier isn't counted, and a method that doesn't hold a charge has no value for its levels. A defect that is positive at mid-gap acts as a donor, and one that is negative as an acceptor, while a neutral one may still be a deep trap. There two charges are given where a level lies within 0.1 eV, and a neutral defect's spread carrier counts as given up. The screening length is 2π times the in-plane polarisability. One-electron levels are Kohn–Sham eigenvalues above that method's valence band, aligned by the far atoms with no charge correction. They're among the ten bands on either side of the last filled one, less those that spread over the cell. Without spin or spin–orbit coupling each holds two electrons. HSE06's solid reservoirs have r²SCAN+rVV10's cells, which are scaled to its own minimum unless they hold layers, chains or molecules. In a limit that is rich in one of the host's elements, the monolayer sets the other's, and no further compound is considered. A method in which the monolayer is unstable against its elements has no such limits. Heights count from the bent sheet, and nearest atoms are in Å from the defect's middle, with z along the normal. Moments are Hirshfeld's. A small v is a vacancy.", "notes": ["The functionals differ over magnetic metals, and HSE06 suits them least, so formation energies from metallic Ni are less sure, though the levels don't rest on that. In HSE06, r²SCAN+rVV10 and rev-vdW-DF2 that metal has 0.9, 0.7 and 0.6 μB, and a cohesion of 3.4, 4.8 and 4.9 eV an atom.", "In HSE06 and r²SCAN+rVV10 neutral Ni_Se is metastable, since the same atoms are lower as another defect, which is described at the end. No barrier between them was calculated, and no other neutral value is of that form.", "Ni_Se(0) is counted, in r²SCAN+rVV10 and the runs that start from it, with a net spin of 0 μB and another shape. There: One Sn lies 1.18 Å along the normal and 0.05 Å sideways from a site of Sn, with 1 Ni at 2.42 Å and 3 Se at 2.56 Å. From it, that site's other neighbours are 2 Se at 3.15 Å. One Ni lies 0.58 Å inwards and 1.19 Å sideways from a site of Se, with 2 Se at 2.42 Å and 3 Sn at 2.42 and 2.79 (×2) Å. Around a taken site of Sn, Se–Se has closed from 3.82 to 3.33 Å. Those two sites are 2.70 Å apart. The sheet bends by 0.3 Å across the cell.", "Ni_Se(0) has another spin within 0.05 eV in HSE06, so its spin is undecided.", "At the charge +2 the atoms ended in HSE06 as another defect than when neutral, or didn't settle, so the levels and the stable charges leave it out.", "At the charge +1 the atoms ended as another defect than HSE06's, or didn't settle, in rev-vdW-DF2, so those values are left out.", "At the charge -2 the atoms ended in HSE06 as another defect than when neutral, or didn't settle, so the levels and the stable charges leave it out.", "In HSE06 the charge -1 is stable over less than 0.15 eV, which is within the method's error."], "host_values": {"lattice_constants_Å": {"HSE06": [3.823], "r²SCAN+rVV10": [3.815], "rev-vdW-DF2": [3.848]}, "bonds_in_HSE06_Å": {"Sn–Se": [2.7]}, "band_gap_eV": {"HSE06": 1.52, "screened hybrid": 2.36, "r²SCAN+rVV10": 1.1, "rev-vdW-DF2": 0.71, "r²SCAN+rVV10 with spin–orbit coupling": 1.08, "G₀W₀ from r²SCAN, on HSE06's structure": 2.19}, "valence_band_from_the_vacuum_eV": {"HSE06": -6.58, "screened hybrid": -7.05, "r²SCAN+rVV10": -6.34, "rev-vdW-DF2": -6.17, "r²SCAN+rVV10 with spin–orbit coupling": -6.29}, "static_screening_length_in_r²SCAN+rVV10_Å": 57.8, "carriers_trapped_by_the_perfect_sheet": {"about": "In the same cells and methods, the sheet with no defect was searched for a pair of holes or of electrons that traps itself, from joined atoms and broken bonds, and in HSE06 for a single carrier, from a few distortions. A positive depth means that they are lower trapped than in the band, and a negative one that the state is metastable. No barrier to trapping was calculated, and none of this was checked against a measurement.", "states": [{"carriers": "two holes", "structure_in_HSE06": "Of the host's atoms, these have drawn together: Se–Se from 3.82 to 2.39 Å. Of the host's atoms, these have drawn apart: Se–Sn from 2.70 to 3.85 Å (×2). The sheet bends by 0.2 Å across the cell.", "transition": "(+2/0)", "above_the_valence_band_eV": {"HSE06": -0.08, "screened hybrid": 0.24, "r²SCAN+rVV10": -0.44}}]}, "formation_energy_eV_per_formula_unit": {"HSE06": -1.22, "r²SCAN+rVV10": -1.11, "rev-vdW-DF2": -0.81}}, "formation_energy_when_neutral_eV": {"caution": "Some of these results are doubtful; see the notes after them.", "from fcc Ni and solid Se (P3_121)": {"HSE06": 2.12, "r²SCAN+rVV10": 2.5, "rev-vdW-DF2": 1.85}, "on the two limits": "They are lower bounds, since a guest's own compounds with the host's elements may form first, which can raise them by several eV.", "Sn-rich, with Ni from fcc Ni": {"HSE06": 1.51, "r²SCAN+rVV10": 1.94, "rev-vdW-DF2": 1.44}, "Se-rich, with Ni from fcc Ni": {"HSE06": 2.12, "r²SCAN+rVV10": 2.5, "rev-vdW-DF2": 1.85}, "notes_on_the_results": {"caution": ["A carrier spreads over the cell, so this value depends on the cell's size. In r²SCAN+rVV10 it moves by +0.08 eV from Γ to the zone's boundary. At the charge 0, r²SCAN+rVV10 has another shape or spin than HSE06, and rev-vdW-DF2 starts from that. At the charge 0 the same atoms were 1.4 eV lower as another defect, in HSE06, which isn't counted."]}}, "charge_with_the_Fermi_level_at_mid_gap": {"HSE06": "+1", "screened hybrid": "+1", "r²SCAN+rVV10": "+1 or 0"}, "charges_stable_within_the_gap": {"HSE06": [1, 0, -1], "screened hybrid": [1, 0, -1]}, "charge_transition_levels": [{"transition": "(+1/0)", "caution": "Some of these results are doubtful; see the notes after them.", "from_the_vacuum_eV": {"HSE06": -5.4, "screened hybrid": -5.42, "r²SCAN+rVV10": -5.83, "r²SCAN+rVV10 with spin–orbit coupling": -5.82}, "above_the_valence_band_eV": {"HSE06": 1.17, "screened hybrid": 1.62, "r²SCAN+rVV10": 0.51, "r²SCAN+rVV10 with spin–orbit coupling": 0.47}, "below_the_conduction_band_eV": {"HSE06": 0.35, "screened hybrid": 0.74, "r²SCAN+rVV10": 0.59, "r²SCAN+rVV10 with spin–orbit coupling": 0.61}, "notes_on_the_results": {"caution": ["A carrier spreads over the cell, so this is a shallow, band-like level whose depth is mostly set by the cell's size, above all in the screened hybrid. In r²SCAN+rVV10 it moves by +0.01 eV from Γ to the zone's boundary. At the charge 0, r²SCAN+rVV10 has another shape or spin than HSE06, and rev-vdW-DF2 starts from that. At the charge +1 the same atoms were 0.8 eV lower as another defect, in HSE06, which isn't counted. At the charge 0 the same atoms were 1.4 eV lower as another defect, in HSE06, which isn't counted."]}}, {"transition": "(0/-1)", "caution": "Some of these results are doubtful; see the notes after them.", "from_the_vacuum_eV": {"HSE06": -5.16, "screened hybrid": -5.35, "r²SCAN+rVV10": -5.03, "r²SCAN+rVV10 with spin–orbit coupling": -5.02}, "above_the_valence_band_eV": {"HSE06": 1.42, "screened hybrid": 1.69, "r²SCAN+rVV10": 1.3, "r²SCAN+rVV10 with spin–orbit coupling": 1.28}, "below_the_conduction_band_eV": {"HSE06": 0.11, "screened hybrid": 0.67, "r²SCAN+rVV10": -0.2, "r²SCAN+rVV10 with spin–orbit coupling": -0.2}, "notes_on_the_results": {"caution": ["A carrier spreads over the cell at one of the two charges, so this value depends on the cell's size. In r²SCAN+rVV10 it moves by +0.08 eV from Γ to the zone's boundary. At the charge 0, r²SCAN+rVV10 has another shape or spin than HSE06, and rev-vdW-DF2 starts from that. At the charge 0 the same atoms were 1.4 eV lower as another defect, in HSE06, which isn't counted."]}}], "agreement_of_the_methods": "HSE06, r²SCAN+rVV10 and rev-vdW-DF2 agree on the sign of the formation energy from the elements, and span 0.65 eV, or 26% of the largest. HSE06, screened hybrid and r²SCAN+rVV10 agree on its charge at mid-gap, though a level lies close to there. From the vacuum, the 3 functionals' (+1/0) levels span 0.43 eV, or 28% of HSE06's gap. From the vacuum, the 3 functionals' (0/-1) levels span 0.32 eV, or 21% of HSE06's gap.", "states": [{"charge": 1, "method": "HSE06", "net_spin_μB": 1, "structure": "One Ni lies 1.43 Å from the sheet's middle plane, in a hollow, with 2 Se at 2.40 Å and 2 Sn at 2.53 and 2.89 Å. A site of Se is empty, and around it Sn–Sn is 4.01, 4.09 and 4.20 Å, against 3.82 Å in the perfect sheet. Of the host's atoms, these have drawn apart: Se–Sn from 2.70 to 3.57 Å. The sheet bends by 0.5 Å across the cell.", "largest_moments_μB": ["Ni 1.00"], "Bader_charges_e": ["Ni +0.32"], "one_electron_levels_in_the_gap_eV": {"HSE06": ["0.23: up, filled, 73% on Se, 19% on Sn, 8% on Ni", "0.23: down, filled, 73% on Se, 19% on Sn, 8% on Ni"], "r²SCAN+rVV10 with spin–orbit coupling": ["0.14 (×2): filled", "0.93: empty", "0.97: empty"]}, "charge_correction_eV": 0.56, "nearest_atoms": ["Ni -0.76 0.24 1.19", "Sn 0.63 -2.20 0.51", "Se -1.01 2.62 1.06", "Se -3.07 -0.29 1.53", "Sn -1.15 0.97 -1.20", "Sn 3.01 0.94 -0.60", "Se -1.32 -1.49 -1.81", "Se 2.64 2.86 1.13", "Se 2.75 -3.43 1.78", "Sn -3.11 -2.48 0.04", "Se 2.62 -1.37 -1.57", "Se 4.58 -0.08 1.37", "Se -1.39 -3.61 1.78"]}, {"charge": 0, "method": "HSE06", "net_spin_μB": 2, "structure": "One Ni lies 1.42 Å from the sheet's middle plane, in a hollow, with 2 Se at 2.39 Å and 2 Sn at 2.54 and 2.86 Å. A site of Se is empty, and around it Sn–Sn is 4.01, 4.08 and 4.19 Å, against 3.82 Å in the perfect sheet. Of the host's atoms, these have drawn apart: Se–Sn from 2.70 to 3.57 Å. The sheet bends by 0.5 Å across the cell.", "largest_moments_μB": ["Ni 1.00", "Se 0.06"], "Bader_charges_e": ["Ni +0.31"], "electrons_spread_over_the_cell": 1, "one_electron_levels_in_the_gap_eV": {"HSE06": ["0.21: up, filled, 73% on Se, 19% on Sn, 8% on Ni", "0.22: down, filled, 73% on Se, 19% on Sn, 8% on Ni"], "r²SCAN+rVV10 with spin–orbit coupling": ["0.07 (×2): filled", "0.15 (×2): filled"]}, "nearest_atoms": ["Ni -0.75 0.23 1.18", "Sn 0.62 -2.18 0.51", "Se -3.06 -0.29 1.54", "Se -1.00 2.61 1.04", "Sn -1.16 0.98 -1.21", "Sn 2.99 0.94 -0.60", "Se -1.32 -1.48 -1.81", "Se 2.64 2.90 1.13", "Se 2.73 -3.42 1.79", "Sn -3.12 -2.48 0.05", "Se 2.61 -1.39 -1.56", "Se 4.57 -0.08 1.38", "Se -1.39 -3.59 1.79"], "next_states_found": [{"higher_by_eV": {"HSE06": 0.01}, "net_spin_μB": 0, "structure": "One Ni lies 0.36 Å inwards and 1.22 Å sideways from a site of Se, with 2 Se at 2.48 Å and 3 Sn at 2.47, 2.92 and 2.95 Å. The sheet bends by 0.4 Å across the cell. Its moments are opposed (a broken-symmetry state), so this isn't a true gap between multiplets."}, {"higher_by_eV": {"HSE06": 0.04}, "net_spin_μB": 2, "structure": "One Sn lies 1.47 Å along the normal and 0.53 Å sideways from a site of Sn, with 4 Se at 2.49, 2.51, 2.53 and 2.66 Å and 1 Ni at 2.78 Å. From it, that site's other neighbours are 1 Se at 3.91 Å. One Ni lies 0.88 Å inwards and 1.17 Å sideways from a site of Se, with 3 Se at 2.56 (×2) and 2.61 Å and 3 Sn at 2.68, 2.78 and 3.02 Å. Around a taken site of Sn, Se–Se has closed from 3.82 to 3.36 Å. Those two sites are 2.71 Å apart. Of the host's atoms, these have drawn apart: Se–Sn from 2.70 to 3.34 Å. The sheet bends by 0.5 Å across the cell."}]}, {"charge": -1, "method": "HSE06", "net_spin_μB": 1, "structure": "One Sn lies 1.21 Å along the normal from a site of Sn, with 1 Ni at 2.47 Å and 3 Se at 2.53 (×2) and 2.55 Å. From it, that site's other neighbours are 2 Se at 3.22 and 3.27 Å. One Ni lies 0.47 Å inwards and 1.36 Å sideways from a site of Se, with 2 Se at 2.45 Å and 3 Sn at 2.47, 3.01 and 3.03 Å. Those two sites are 2.70 Å apart. The sheet bends by 0.3 Å across the cell.", "largest_moments_μB": ["Ni 0.97", "Sn -0.06"], "Bader_charges_e": ["Sn +1.25", "Ni +0.27"], "one_electron_levels_in_the_gap_eV": {"HSE06": ["0.24: up, filled, 75% on Se, 17% on Sn, 8% on Ni", "0.91: up, filled, 69% on Se, 28% on Sn", "0.24: down, filled, 75% on Se, 17% on Sn, 8% on Ni", "0.65: down, filled, 69% on Se, 23% on Sn, 8% on Ni"], "r²SCAN+rVV10 with spin–orbit coupling": ["0.08: filled", "0.14 (×2): filled", "0.39: filled", "0.91: filled"]}, "charge_correction_eV": 0.53, "nearest_atoms": ["Sn -0.88 0.52 -1.42", "Ni -0.15 0.07 0.90", "Se -0.73 2.43 1.17", "Se -2.49 -0.59 1.20", "Sn 1.00 -2.59 0.12", "Sn 2.75 0.43 0.11", "Se 1.13 1.84 -2.20", "Se -1.03 -1.89 -2.19", "Se -3.03 1.75 -2.03", "Sn -4.66 0.47 -0.18", "Sn -2.74 3.80 -0.20", "Se 2.93 -3.88 1.68", "Se 4.83 -0.60 1.68", "Sn -2.74 -2.83 -0.23", "Sn 1.09 3.78 -0.24", "Se 3.05 -1.76 -1.59", "Se -1.10 -3.97 1.54", "Se 2.89 2.95 1.53"], "next_states_found": [{"higher_by_eV": {"HSE06": 0.34}, "net_spin_μB": 3, "structure": "One Sn lies 1.51 Å along the normal and 0.54 Å sideways from a site of Sn, with 4 Se at 2.50, 2.52 (×2) and 2.64 Å and 1 Ni at 2.80 Å. From it, that site's other neighbours are 1 Se at 3.89 Å. One Ni lies 0.91 Å inwards and 1.13 Å sideways from a site of Se, with 3 Se at 2.53 and 2.58 (×2) Å and 3 Sn at 2.66, 2.80 and 3.00 Å. Around a taken site of Sn, Se–Se has closed from 3.82 to 3.33 Å. Those two sites are 2.70 Å apart. Of the host's atoms, these have drawn apart: Se–Sn from 2.70 to 3.28 Å. The sheet bends by 0.4 Å across the cell."}]}], "lowest_neutral_shapes_of_the_search": [{"method": "r²SCAN+rVV10, roughly, in the small cell", "above_the_lowest_eV": 0.0, "net_spin_μB": 0, "structure": "One Ni lies 0.44 Å inwards and 1.08 Å sideways from a site of Se, with 2 Se at 2.42 Å and 3 Sn at 2.43 and 2.73 (×2) Å. The sheet bends by 0.2 Å across the cell."}, {"method": "r²SCAN+rVV10, roughly, in the small cell", "above_the_lowest_eV": 0.24, "net_spin_μB": 0, "structure": "One Ni lies 0.28 Å inwards from a site of Se, with 3 Sn at 2.53 Å."}, {"method": "r²SCAN+rVV10, roughly, in the small cell", "above_the_lowest_eV": 0.35, "net_spin_μB": 2, "structure": "One Ni lies 1.34 Å from the sheet's middle plane, in a hollow, with 2 Se at 2.32 and 2.34 Å and 2 Sn at 2.44 and 3.11 Å. A site of Se is empty, and around it Sn–Sn is 3.64, 3.80 and 3.96 Å, against 3.82 Å in the perfect sheet. Of the host's atoms, these have drawn apart: Se–Sn from 2.71 to 3.32 Å and Se–Sn from 2.71 to 3.39 Å. The sheet bends by 0.2 Å across the cell."}, {"method": "r²SCAN+rVV10, roughly, in the small cell", "above_the_lowest_eV": 0.36, "net_spin_μB": 2, "structure": "One Sn lies 1.42 Å along the normal and 0.49 Å sideways from a site of Sn, with 4 Se at 2.50 (×2), 2.57 and 2.71 Å and 1 Ni at 2.58 Å. From it, that site's other neighbours are 1 Se at 3.78 Å. One Ni lies 0.62 Å along the normal and 1.09 Å sideways from a site of Sn, with 3 Se at 2.49, 2.53 and 2.58 Å and 3 Sn at 2.58, 2.69 and 2.99 Å. A site of Se is empty, and around it Sn–Sn is 3.46 Å, against 3.82 Å in the perfect sheet. Around a taken site of Sn, Se–Se has closed from 3.82 to 3.30 Å. Those two sites are 2.70 Å apart. The sheet bends by 0.2 Å across the cell."}], "the_same_neutral_atoms_as_another_defect": {"lower_by_eV": {"HSE06": 1.42, "r²SCAN+rVV10": 1.58}, "method": "HSE06", "net_spin_μB": 0, "structure": "One Ni lies 2.24 Å inwards from a site of Se, with 3 Se at 2.45 Å and 3 Sn at 2.47 Å."}, "run_times": ["r²SCAN+rVV10 single point in our DFT code (36 atoms): 18 s on 4 vCPUs (AMD EPYC).", "r²SCAN+rVV10 rough relaxations of the search, up to eight in turn, in our DFT code, 21 runs (36 atoms): 62 to 1,195 s each on 4 vCPUs (AMD EPYC 9755).", "relaxations with a learned potential, and not DFT (36 atoms): 6 s on one shared H100.", "r²SCAN+rVV10 single point in our DFT code, 6 runs (108 atoms): 45 to 203 s each on 16 vCPUs (AMD EPYC, AMD EPYC 9755, Intel Xeon 6975P-C).", "r²SCAN+rVV10 relaxation in our DFT code, 16 runs (108 atoms): 159 to 1,276 s each on 16 vCPUs (AMD EPYC 9755, Intel Xeon 6975P-C).", "HSE06 single point in our DFT code (108 atoms): 14 s on one H200.", "HSE06 relaxation in our DFT code, 23 runs (108 atoms): 15 to 78 s each on one H100.", "r²SCAN+rVV10 search for a lower electronic state in our DFT code, 5 runs (108 atoms): 529 to 850 s each on 16 vCPUs (AMD EPYC 9755, Intel Xeon 6975P-C).", "HSE06 search for a lower electronic state in our DFT code, 9 runs (108 atoms): 52 to 142 s each on one H100.", "screened hybrid single point in our DFT code (108 atoms): 36 s on one H200.", "screened hybrid single point with a search for a lower electronic state in our DFT code, 5 runs (108 atoms): 57 to 206 s each on one H100.", "rev-vdW-DF2 single point in our DFT code (108 atoms): 47 s on 16 vCPUs (AMD EPYC).", "rev-vdW-DF2 relaxation with a search for a lower electronic state in our DFT code, 5 runs (108 atoms): 169 to 1,074 s each on 16 vCPUs (AMD EPYC 9755).", "r²SCAN+rVV10 spin–orbit single point in our DFT code (108 atoms): 14 s on one H200.", "r²SCAN+rVV10 spin–orbit single point with a search for a lower electronic state in our DFT code, 4 runs (108 atoms): 22 to 41 s each on one H100."]}